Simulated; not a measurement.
{"formula": "BP", "space_group": "R-3m", "property": "electric field gradients and quadrupole couplings", "method": {"name": "r²SCAN", "program": "dft", "known_error": "In our tests on 74 crystals, 83 quadrupole couplings of various elements lay typically 10% from the measured ones, and within 25% four times in five, though small ones can be far off."}, "notes": ["The gradients are for atoms at rest. Vzz is the tensor's principal value of largest size. A coupling is the size of eQVzz/h, for the isotope's tabulated quadrupole moment Q (Stone, IAEA, INDC(NDS)-0833, 2021)."], "structure": {"cell": {"a": 3.213, "c": 15.731}, "sites": [["B", "6c", 0, 0, 0.0564], ["P", "6c", 0, 0, 0.43]], "relaxed_in": "r²SCAN", "starting_structure": "a calculated one from the Alexandria database"}, "values": {"sites": {"B": {"Vzz_1e21_V_per_m2": -0.83, "asymmetry": 0.0, "Vzz_axis": "along c (towards a neighbouring B)", "isotope": "11B", "quadrupole_coupling_size_MHz": 0.813, "highest_NQR_line_MHz": 0.406}, "P": {"Vzz_1e21_V_per_m2": 6.14, "asymmetry": 0.0}}}, "ground_state": {"method": "r²SCAN", "program": "dft", "energy_above_hull_meV_per_atom": 107, "magnetic_order": "none"}, "notes_on_the_results": {"notes": ["By Löwdin's projections, B's p orbital along the axis of Vzz holds 0.97 electrons, and the two across it 0.85 each on average. These counts move charge from anions to cations, so they compare only between sites with like neighbours, and to about 0.03 electron. In our tests an imbalance of under 0.2 electron followed the gradient poorly.", "The remaining notes are on the crystal's structure and ground state.", "The crystal lies 107 meV per atom above another structure of this formula, a measured one (COD 9008835) in space group F-43m.", "At its size, the gap in r²SCAN is typically 20 to 40% too narrow, by our tests, and can be under half the real one."]}, "run_times": {"this_property": ["r²SCAN single point with electric field gradients (4 atoms, 864 k-points): 2 s on 4 vCPUs (AMD EPYC).", "r²SCAN single point (4 atoms, 864 k-points): 3 s on 4 vCPUs (AMD EPYC).", "Together these used 20 vCPU-seconds."]}}